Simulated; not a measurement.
{"formula": "Y2Zn3Ge4", "space_group": "Cmce", "property": "orbital make-up of the electronic states", "method": {"name": "r²SCAN, with Löwdin's projections of the states", "program": "our DFT code", "known_error": "In our tests on 61 crystals, our DFT code and VASP agreed within 0.05 eV on a centre and 1 point on a share nine times in ten, but another choice of orbitals often changes a share by 10 to 60% of itself, and typically moves a centre by 0.1 eV, or by 0.3 for an early metal's d and 0.7 for a metal's p."}, "notes": ["Our DFT code projects the states on free atoms' orbitals, made orthogonal by Löwdin's method, and our own script averages over energy, so counts and shares are approximate.", "A shell's centre is the mean energy of the middle 80% of its filled states, over all its element's atoms, and its marks are the means around their 10% and 90% points. Its count includes its share of the bonds, so a formally empty shell has one too.", "In our tests against measurement (in arXiv:1505.05245 and arXiv:2007.11150), r²SCAN put the d states of Zn and Cd 1.6 to 3.2 eV too high.", "Energies are from the Fermi level, and states are counted down to −17 eV. A shell may have gaps between its marks, so its centre is a mean and needn't be a level. Weight in a distant band can pull a mark far out, and the centre too.", "Densities of states are of both spins, and are converged to about 5%, except beside narrow peaks and in dips. Those at the Fermi level are averaged over about 0.1 eV, so beside a steep edge they take in its tail.", "The rest of the states lies in shells that aren't named, such as most elements' outer s, or in no orbital, as between the atoms. Most metals' empty p shells aren't projected on, so their neighbours' counts and shares take in part of that weight.", "The d shell of Y is wide enough to take in part of the neighbours' states, so its weight in the filled states and at the Fermi level can be too high."], "structure": {"cell": {"a": 5.754, "b": 15.112, "c": 7.743}, "sites": [["Y", "8f", 0, 0.117, 0.4173], ["Zn", "4a", 0, 0, 0], ["Zn", "8e", 0.25, 0.2885, 0.25], ["Ge", "8e", 0.25, 0.4537, 0.25], ["Ge", "8f", 0, 0.1902, 0.0535]], "relaxed_in": "r²SCAN", "starting_structure": "a calculated one from the Alexandria database"}, "values": {"filled_shells": {"Y 4d": {"electrons_per_atom": 2.3, "centre_eV": -2.83, "lower_mark_eV": -8.5, "upper_mark_eV": -0.5}, "Zn 3d": {"electrons_per_atom": 9.9, "centre_eV": -7.74, "lower_mark_eV": -8.1, "upper_mark_eV": -7.3}, "Ge 4s": {"electrons_per_atom": 1.6, "centre_eV": -8.58, "lower_mark_eV": -10.9, "upper_mark_eV": -3.4}, "Ge 4p": {"electrons_per_atom": 3.3, "centre_eV": -3.0, "lower_mark_eV": -7.1, "upper_mark_eV": -0.7}}, "states_at_the_fermi_level_per_eV_per_atom": 0.31, "mean_states_per_eV_per_atom_in_ranges_from_the_fermi_level": {"−1.5 to 0 eV": 0.41, "−0.3 to 0 eV": 0.31, "0 to 0.3 eV": 0.34, "0 to 1.5 eV": 0.29}, "shares_at_the_fermi_level_percent": {"Ge 4p": 57, "Y 4d": 26, "Ge 4s": 5, "Zn 3d": 2, "the rest": 10}, "states_at_the_fermi_level_per_eV_per_atom_of_its_element": {"Y 4d": 0.37, "Zn 3d": 0.018, "Ge 4s": 0.038, "Ge 4p": 0.4}}, "ground_state": {"method": "r²SCAN", "program": "our DFT code", "energy_above_hull_meV_per_atom": 102, "magnetic_order": "none"}, "notes_on_the_results": {"notes": ["Within 1.5 eV of the Fermi level the density of states, per eV and atom and averaged over about 0.1 eV, is highest (0.57) at the lower end of that range. Within 1.5 eV of the Fermi level it is lowest (0.15) at +0.90 eV."]}, "run_times": {"this_property": ["Our DFT code, r²SCAN single point with density of states (18 atoms, 245 k-points, 1,296-point k-mesh for the density of states): 93 s on 16 vCPUs (Intel Xeon)."]}}